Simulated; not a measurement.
{"formula": "RbTlCdSe2", "space_group": "C2/m", "property": "spin–orbit splittings at the band edges", "method": {"name": "r²SCAN with spin–orbit coupling", "program": "dft", "known_error": "In our tests on 11 semiconductors with no atom heavier than tellurium, r²SCAN's split-off energies were typically 5% under the measured ones (in Carrier and Wei, arXiv:cond-mat/0403409), while its gaps are usually too narrow, and its spin splittings have had only one test against measurement (Sakano et al., arXiv:1205.3005)."}, "notes": ["The bands, and so the gap, were made self-consistent with spin–orbit coupling, with no atom moved.", "The crystal has an inversion, which with time reversal keeps every level twofold, so no band's spins are split.", "Coordinates of k are in the reciprocal axes of the conventional cell.", "The remaining notes are on the crystal's structure and ground state.", "The gap in r²SCAN+rVV10 is typically 20 to 30% too narrow, by our tests."], "caution": "The crystal's structure or ground state is in some doubt; see the notes after the results.", "values": {"r²SCAN_gap_without_the_coupling_eV": 1.58, "r²SCAN_gap_with_the_coupling_eV": 1.52, "valence_top_at": "zone-boundary point k = (0, 0, 0.5)", "conduction_bottom_at": "near k = (0.02, 0.48, −0.5)", "valence_spin_splitting_meV": 0, "valence_spin_splitting_coefficient_α_eV_Å": 0, "conduction_spin_splitting_meV": 0, "conduction_spin_splitting_coefficient_α_eV_Å": 0}, "structure": {"cell": {"a": 17.397, "b": 4.422, "c": 9.764, "beta": 120.18}, "sites": [["Rb", "4i", 0.2307, 0, 0.2377], ["Tl", "4i", 0.435, 0, 0.1028], ["Cd", "4i", 0.0703, 0, 0.4372], ["Se", "4i", 0.1125, 0, 0.7429], ["Se", "4i", 0.3755, 0, 0.6406]], "relaxed_in": "r²SCAN+rVV10", "starting_structure": "a calculated one from the Alexandria database"}, "ground_state": {"method": "r²SCAN+rVV10", "program": "dft", "energy_above_hull_meV_per_atom": 29, "magnetic_order": "none"}, "notes_on_the_results": {"notes": ["Without the coupling, neither edge is a threefold level that lies clear of the other bands, so no split-off energy is given.", "The remaining notes are on the crystal's structure and ground state.", "The crystal's strongest bonds, judged by their lengths, formed layers before its relaxation, and now form a three-dimensional network."]}, "run_times": {"this_property": ["r²SCAN single point, 2 runs (10 atoms): 6 s (36 k-points) and 14 s (120 k-points) on 4 vCPUs (AMD EPYC).", "r²SCAN single point with band energies (10 atoms, 36 k-points, bands at 86 k-points): 23 s on 16 vCPUs (Intel Xeon).", "r²SCAN single point with band energies, 2 runs (10 atoms, 36 k-points): 14 s (bands at 40 k-points) and 28 s (bands at 26 k-points) on 4 vCPUs.", "r²SCAN+SOC single point with band energies (10 atoms, 36 k-points, with a search for the band edges over many further k-points): 16 s on 16 vCPUs (Intel Xeon).", "Together these used 15 vCPU-minutes."]}}